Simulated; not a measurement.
{"formula": "Mn4OF6", "space_group": "P4_2/nmc", "property": "Bader charges", "method": {"name": "r²SCAN+U (U = 1.7 eV on Mn), with Bader's analysis of the density", "program": "our DFT code", "known_error": "In our tests on over 100 crystals, our DFT code's and VASP's mean charges of an element differed by 0.01 e in the median, and by about 0.3 e at most, in perchlorates, where our DFT code's match a calculation with all the electrons."}, "notes": ["A Bader charge is not an oxidation state: in a salt it's usually smaller, and in an alloy it also counts how the atoms share the space.", "Our own script averages the atoms' charges, and gives any maximum of the density on a bond between two like atoms of a non-metal or metalloid to those atoms.", "The remaining notes are on the crystal's structure and ground state.", "In our tests on five chlorides and bromides, the gap in r²SCAN with a U was up to 1.5 eV too narrow. We have tested no fluoride, whose gap may be several eV too narrow.", "r²SCAN+U can choose the wrong magnetic order, or give one to a crystal that really has none."], "caution": "The crystal's structure or ground state is in some doubt; see the notes after the results.", "structure": {"origin_choice": 2, "cell": {"a": 7.169, "c": 5.151}, "sites": [["Mn", "8g", 0.25, 0.0003, 0.0557], ["O", "2a", 0.75, 0.25, 0.75], ["F", "4d", 0.25, 0.25, 0.3325], ["F", "8f", 0.5409, 0.4591, 0.25]], "relaxed_in": "r²SCAN+U (U = 1.7 eV on Mn)", "starting_structure": "a calculated one from the Materials Project"}, "values": {"mean_charges_e": {"Mn": 1.62, "O": -1.42, "F": -0.84}, "mean_basin_volumes_Å3": {"Mn": 10.2, "O": 15.4, "F": 12.7}}, "ground_state": {"method": "r²SCAN+U", "program": "our DFT code", "energy_above_hull_meV_per_atom": 4, "magnetic_order": "antiferromagnetic"}, "notes_on_the_results": {"notes": ["The remaining notes are on the crystal's structure and ground state.", "Learned potentials relaxed some other structures of this formula and put them higher, and DFT didn't calculate them, so one may still be lower.", "In its magnetic order, a distortion shifts atoms by up to 0.02 Å, which is averaged out in the structure that is given."]}, "run_times": {"this_property": ["Our DFT code, r²SCAN+U single point with Bader charges (22 atoms, 144 k-points, spin-polarised): 50 s on 16 vCPUs (AMD EPYC)."]}}